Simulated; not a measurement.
{"formula": "Mg2Ru5B4", "space_group": "Pbam", "property": "vacancy", "of": {"defect": "Mg vacancy", "charge": 0}, "method": {"name": "r²SCAN supercell, relaxed in a fixed cell", "program": "dft", "known_error": "In 25 pure metals the vacancy's energy was 0.3 eV from the measured one on average and up to 1.1 eV off; no alloy or metallic compound was checked, and of magnetic compounds only two oxides, whose O vacancies were 0.3 and 0.9 eV too high."}, "notes": ["It is in a supercell of 88 atoms that repeats every 10.2 Å.", "In the compound the chemical potential of Mg is at most its element's, and wherever it is lower, the vacancy costs less by as much."], "values": {"formation_energy_with_its_atom_put_in_its_element_eV": 2.97, "the_same_with_no_atom_moved_eV": 3.18, "element_as": "hcp Mg (space group P6_3/mmc)", "change_of_net_moment_muB": 0.0}, "structure": {"cell": {"a": 8.358, "b": 9.993, "c": 2.947}, "sites": [["Mg", "4g", 0.1472, 0.1849, 0], ["Ru", "2b", 0, 0, 0.5], ["Ru", "4h", 0.1056, 0.7376, 0.5], ["Ru", "4h", 0.1554, 0.4521, 0.5], ["B", "4g", 0.0399, 0.5892, 0], ["B", "4g", 0.148, 0.8974, 0]], "relaxed_in": "r²SCAN", "starting_structure": "a measured one from the Crystallography Open Database"}, "ground_state": {"method": "r²SCAN", "program": "dft", "energy_above_hull_meV_per_atom": 0, "magnetic_order": "none"}, "notes_on_the_results": {"notes": ["Relaxing moves the nearest atoms: 8 Ru by between 0.12 Å inwards and 0.02 Å outwards; 5 B by 0.01 Å inwards on average; 2 Mg by 0.02 Å inwards.", "A learned potential (PET-OMat) gave DFT its first guess, and found no other low minimum by pushing the atoms around this vacancy."]}, "run_times": {"this_property": ["The learned potential PET-OMat, relaxations of a supercell with a vacancy (87 atoms, 1 defect position): 60 s on 16 vCPUs (AMD EPYC).", "r²SCAN relaxation in a fixed cell, 2 runs (16 k-points): 28 s (88 atoms, 5 steps) and 69 s (87 atoms, 4 steps) on 16 vCPUs.", "r²SCAN single point, 5 runs: from 13 s (22 atoms, 756 k-points) to 2.2 min (87 atoms, 189 k-points) on 16 vCPUs, summing to 6.0 min.", "r²SCAN single point (22 atoms, 64 k-points): 21 s on 4 vCPUs (AMD EPYC).", "Together these used 2.3 vCPU-hours.", "Its runs, timed or not, include those on the perfect crystal, but not any shared ones behind its element's energy."]}}